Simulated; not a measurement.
{"formula": "V6WCr", "space_group": "Cmmm", "property": "magnetic moments under pressure", "method": {"name": "r²SCAN, from cells of slightly less and more volume with the shape and atoms relaxed, at 0 K", "program": "dft", "known_error": "In our tests of r²SCAN on three strongly magnetic metals, the net moment's fall with pressure was within 12% of the measured one in two of them, but three times too small in YFe₂, and in 29 crystals whose d ln m/d ln V was 1 or more, another meta-GGA found no magnetic order in half, and typically differed by a factor of two in the rest."}, "notes": ["The values leave out spin–orbit coupling.", "The remaining notes are on the crystal's structure and ground state.", "r²SCAN puts the magnetic metals Cr, Fe and Co too low in energy beside many of their compounds, so one that has been made can seem unstable, most of all where that element is among its competing phases.", "r²SCAN can give a metal moments that are too large, or that the real one lacks, and can choose the wrong order."], "structure": {"cell": {"a": 5.993, "b": 8.537, "c": 4.204}, "sites": [["V", "4e", 0.25, 0.25, 0], ["V", "4h", 0.2552, 0, 0.5], ["V", "4j", 0, 0.2524, 0.5], ["W", "2a", 0, 0, 0], ["Cr", "2b", 0.5, 0, 0]], "relaxed_in": "r²SCAN", "starting_structure": "a calculated one from the Alexandria database"}, "values": {"log_moment_slope_with_log_volume": 11.2, "hydrostatic_bulk_modulus_GPa": 172}, "ground_state": {"method": "r²SCAN", "program": "dft", "energy_above_hull_meV_per_atom": 34, "magnetic_order": "antiferromagnetic"}, "notes_on_the_results": {"notes": ["With 2% less and more volume (steps of 0.02 in ln V), and the shape and atoms relaxed, in the same magnetic order, the pressure changes by +3.63 and −3.25 GPa, which is a bulk modulus of 172 GPa. Each 1% of volume changes a by 0.33%, b by 0.31% and c by 0.35%.", "The integral of the spin density's size, which is 0.50 μB per atom, changes by −22.75% when squeezed and by +21.90% when stretched, so d ln m/d ln V is 11.16."]}, "run_times": {"this_property": ["r²SCAN relaxation in a fixed cell, 6 runs (16 atoms, 420 k-points, spin-polarised): from 60 s (3 steps) to 1.7 min (4 steps) on 16 vCPUs (AMD EPYC), summing to 8.7 min."]}}